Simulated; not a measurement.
{"formula": "Li6BrCl5", "space_group": "C2/m", "property": "Bader charges", "method": {"name": "r²SCAN, with Bader's analysis of the density", "program": "our DFT code", "known_error": "In our tests on over 100 crystals, our DFT code's and VASP's mean charges of an element differed by 0.01 e in the median, and by about 0.3 e at most, in perchlorates, where our DFT code's match a calculation with all the electrons."}, "notes": ["A Bader charge is not an oxidation state: in a salt it's usually smaller, and in an alloy it also counts how the atoms share the space.", "Our own script averages the atoms' charges, and gives any maximum of the density on a bond between two like atoms of a non-metal or metalloid to those atoms.", "The remaining notes are on the crystal's structure and ground state.", "The gap of a halide in r²SCAN is typically 25 to 35% too narrow, by our tests."], "structure": {"cell": {"a": 6.344, "b": 10.992, "c": 6.34, "beta": 109.46}, "sites": [["Li", "4i", 0.2597, 0, 0.7447], ["Li", "8j", 0.2431, 0.3277, 0.7467], ["Br", "2a", 0, 0, 0], ["Cl", "2d", 0, 0.5, 0.5], ["Cl", "4g", 0, 0.3336, 0], ["Cl", "4h", 0, 0.168, 0.5]], "relaxed_in": "r²SCAN", "starting_structure": "a calculated one from the Alexandria database"}, "values": {"mean_charges_e": {"Li": 0.91, "Br": -0.89, "Cl": -0.92}, "mean_basin_volumes_Å3": {"Li": 3.7, "Br": 34.3, "Cl": 30.4}}, "ground_state": {"method": "r²SCAN", "program": "our DFT code", "energy_above_hull_meV_per_atom": 7, "magnetic_order": "none"}, "run_times": {"this_property": ["Our DFT code, r²SCAN single point with Bader charges (12 atoms, 192 k-points): 29 s on 4 vCPUs (Intel Xeon)."]}}